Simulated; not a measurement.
{"formula": "Bi2WO4(TeO3)2", "space_group": "C2/c", "property": "point defect", "of": {"defect": "N on O's site", "site": ["O", "8f", 0.2186, -0.0024, 0.4499]}, "method": {"name": "r²SCAN+rVV10 supercell at one k-point, searched from several starting structures in PBEsol, relaxed in VASP, given its energies by single points in our DFT code, corrected for its size, and set against HSE06's band edges", "program": "VASP 6.6.1 for the supercells' structures, with our DFT code for their energies, our DFT code for the band edges and the permittivity, and pydefect 0.10.1 for the correction", "known_error": "Twenty-four acceptors' levels were 0.26 eV from measured ones on average, and mostly too deep; formation energies were 0.5 eV off for Schottky and Frenkel pairs, nearly all in halides, and a like calculation of neutral oxygen vacancies was 0.8 eV off. All those tests but the oxygen vacancies' had VASP's energies for the supercells, and not our DFT code's. The cells weren't relaxed again in our DFT code, which would usually change the energies only slightly. A capture's relaxation and emission peak are more sensitive to that."}, "notes": ["N₂ and O₂ are taken as no richer than at 1000 K and 1 bar, and all else is at 0 K.", "Its structure at a charge of +1 isn't described here, and may differ by bonds that are broken or made. Only the nearest neighbours are listed, so longer bonds may be left out. In such a compound of Bi and W, HSE06's gap may be too wide as well as too narrow, and the levels' depths err with it. The edges' error also passes into the formation energies of charged states, and of those with a shallow or localised carrier.", "The remaining notes are on the crystal's structure and ground state.", "Without spin–orbit coupling, a wide gap in r²SCAN+rVV10 of an oxide of Bi is typically within about 10% of the measured edge of absorption.", "With spin–orbit coupling a gap in r²SCAN+rVV10 is usually too narrow, so it needn't be nearer the real one than the gap without."], "caution": "Some of these results are doubtful; see the notes after them.", "structure": {"cell": {"a": 12.478, "b": 5.584, "c": 12.224, "beta": 91.19}, "sites": [["Bi", "8f", 0.0921, 0.2443, 0.0463], ["W", "4e", 0, 0.8142, 0.25], ["Te", "8f", 0.1928, 0.2682, 0.3581], ["O", "8f", 0.0021, 0.0961, 0.8998], ["O", "8f", 0.0761, 0.3942, 0.4383], ["O", "8f", 0.1101, 0.3849, 0.7409], ["O", "8f", 0.1156, 0.1096, 0.2453], ["O", "8f", 0.2186, -0.0024, 0.4499]], "relaxed_in": "r²SCAN+rVV10", "starting_structure": "a calculated one from the Materials Project"}, "values": {"host_band_gap_eV": 3.9, "stable_charges": null, "transition_levels": [{"charges": "+3/+2", "above_valence_band_eV": null, "below_conduction_band_eV": null}, {"charges": "+2/+1", "above_valence_band_eV": null, "below_conduction_band_eV": null}, {"charges": "+1/-1", "above_valence_band_eV": null, "below_conduction_band_eV": null}], "formation_energy_with_fermi_level_at_valence_band_top_eV": {"+3": null, "+2": null, "+1": null, "0": 4.0, "-1": 5.14}, "formation_energy_with_fermi_level_in_mid_gap_eV": 3.18, "growth_for_these_energies": {"favours_the_defect": "most", "chemical_potentials_from_elements_at_0_K_eV": {"N": -1.03, "O": -1.72}, "in_equilibrium_with": ["N₂ gas at 1000 K and 1 bar", "elemental Te", "solid Bi₂WO₆ from the Materials Project"]}, "unpaired_electrons": {"+3": null, "+2": null, "+1": 0, "-1": 0}, "capture_of_a_carrier": {"charge_before": 0, "captures": "electron", "zero_phonon_line_eV": 2.77, "relaxation_energy_eV": null, "mean_phonon_energy_meV": null, "huang_rhys_factor": null, "classical_barrier_to_nonradiative_capture_eV": null, "emission_peak_if_radiative_eV": null, "emission_width_at_300_K_eV": null}}, "ground_state": {"method": "r²SCAN+rVV10", "program": "our DFT code", "energy_above_hull_meV_per_atom": 0, "magnetic_order": "none"}, "notes_on_the_results": {"notes": ["Charges from +3 to −1 were calculated, in a supercell of 90 atoms whose images lie 10.4 Å apart. There, at one mean-value k-point, away from Γ, VASP relaxed 17 defect structures with PBEsol, and then, with r²SCAN+rVV10, the best at each charge that the defect held. A relaxation stops, often at its first step in the second functional, once it is predicted to gain under 4 meV more in the first or 8 meV in the second, and that gain is counted. One that runs out of steps may have up to 50 meV left. The size correction (after Kumagai and Oba) uses a static permittivity of 17 to 32 by axis. Of three sites it is on the one that is lowest at a charge of −1, by 0.01 and 0.10 eV in PBEsol. Its other charges were started only there, and on another site its levels may differ. Of the five sites that O has, only three were calculated.", "Aligned by the mean electrostatic potential, HSE06's valence-band top lies 0.50 eV below r²SCAN+rVV10's, and its conduction-band bottom 0.35 eV above r²SCAN+rVV10's, whose gap is 3.06 eV with the supercell's settings. These values leave out spin–orbit coupling, which narrows the ground state's gap by 0.27 eV. Unless it is said below, a deep level stays put while those edges move, so its depth changes by that edge's shift.", "The formation energies and levels are from single points in our DFT code with r²SCAN+rVV10, at the same k-point, on the structures that VASP relaxed: the perfect cell's and the defect's at charges of +3, +2, +1, 0 and −1, and also as the trapped hole distorts it. The elements' energies are our DFT code's too, as the chemical potentials are. The structures, the spins, the orbitals that decide which states count and the relaxation that follows a capture are VASP's. So are r²SCAN's own gap and band edges above, and the energy by which the perfect crystal traps a carrier, which therefore compares only roughly with the energies here.", "At a charge of −1, it has 1 Te at 1.93 Å and 1 Bi at 2.30 Å, where O had 1 Te at 1.90 Å and 1 Bi at 2.40 Å. At a charge of +2, with one unpaired electron and 67% of the atoms' spin on one N, it has 1 O at 1.33 Å, where O had 1 Te at 1.90 Å and 1 Bi at 2.40 Å (of which 1 Bi is now 2.64 Å away and 1 Te is now 2.16 Å away), and lies 0.7 Å off the site, and one O atom has moved 0.8 Å towards the defect's site. At a charge of +3, it has 1 O at 1.24 Å, where O had 1 Te at 1.90 Å and 1 Bi at 2.40 Å (of which 1 Bi is now 2.81 Å away and 1 Te is now 2.20 Å away), and lies 0.9 Å off the site, and one O atom has moved 1.0 Å towards the defect's site.", "At a charge of 0 the defect can capture an electron from the conduction-band bottom, which frees 2.77 eV. The energy that the atoms then give to phonons is too sensitive to the small forces that were left on the initial structure, so it isn't given, and nor is what follows from it. Any error in HSE06's gap passes into these energies. This capture is at the level (0/−1), 1.13 eV above the valence-band top and 2.77 eV below the conduction-band bottom. That isn't among the levels above, since the state at a charge of 0 misses being stable by 0.20 eV where it comes nearest. In that state, with one unpaired electron and 56% of the atoms' spin on one N, it has 1 Te at 1.98 Å and 1 Bi at 2.38 Å, where O had 1 Te at 1.90 Å and 1 Bi at 2.40 Å. The electron is taken from its band's edge, though by this method it first traps itself in this crystal, by 0.42 eV, which would lower the zero-phonon line by as much.", "The closed shell at a charge of +1 came out unstable beside a stable open one, from whose structure it wasn't started. So a lower form or spin of it may have been missed, and its energy and levels aren't settled.", "These numbers aren't settled, and are only for information. With the Fermi level at the valence-band top, the formation energy came out at 2.60 eV at a charge of +1.", "With two or more holes, this defect may have a lower structure than the search found, since the atoms around it can then bond or move in more ways than were tried. So the values that this is likeliest to change aren't given, and the others are for the structures that were found.", "The remaining notes are on the crystal's structure and ground state.", "The ground state's band edges weren't searched for again with spin–orbit coupling, so its gap with that may be too wide."]}, "run_times": {"this_property": ["Our DFT code, r²SCAN single point (30 atoms, 24 k-points): 17 s on 4 vCPUs (AMD EPYC).", "Our DFT code, r²SCAN single point (30 atoms, 108 k-points): 17 s on 16 vCPUs (AMD EPYC).", "Our DFT code, r²SCAN single point with band energies, 2 runs (30 atoms, 24 k-points): 10 s (bands at 44 k-points) and 10 s (bands at 12 k-points) on 16 vCPUs (AMD EPYC).", "Our DFT code, HSE06 single point with band energies (30 atoms, 24 k-points, bands at 1 k-point): 2.9 min on 16 vCPUs (AMD EPYC).", "Our DFT code, r²SCAN single point with band energies (30 atoms, 60 k-points, bands at 4 k-points): 19 s on 16 vCPUs (Intel Xeon).", "Our DFT code, r²SCAN DFPT Γ-point phonons, permittivity and Born charges with their ground state (30 atoms, 24 k-points, further k-points of its own for the field's response): 1.8 min on 16 vCPUs (Intel Xeon).", "pydefect, finite-size charge corrections, 29 runs: 2 to 3 s each on 4 vCPUs, summing to 66 s.", "Our DFT code, r²SCAN+rVV10 single point, 7 runs (90 atoms, 1 k-point): from 59 s to 3.5 min (spin-polarised) on 4 vCPUs (Intel Xeon), summing to 12 min.", "Our DFT code, r²SCAN+rVV10 single point with band energies, 2 runs (30 atoms, 60 k-points): 37 s (bands at 13 k-points) and 68 s (bands at 4 k-points) on 4 vCPUs (Intel Xeon).", "Its runs, timed or not, include those on the perfect crystal, and any on an element, but not those behind its hull of competing phases."]}}